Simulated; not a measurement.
{"formula": "Sr2Zn3In4Al", "space_group": "P-4m2", "property": "Bader charges", "method": {"name": "r²SCAN, with Bader's analysis of the density", "program": "our DFT code", "known_error": "In our tests on over 100 crystals, our DFT code's and VASP's mean charges of an element differed by 0.01 e in the median, and by about 0.3 e at most, in perchlorates, where our DFT code's match a calculation with all the electrons."}, "notes": ["Sites are numbered by element in the order of the structure's list, and are given only where an element's atoms differ by 0.05 e or more.", "A Bader charge is not an oxidation state: in a salt it's usually smaller, and in an alloy it also counts how the atoms share the space.", "Our own script averages the atoms' charges, and gives any maximum of the density on a bond between two like atoms of a non-metal or metalloid to those atoms.", "Electrons between the atoms, as in an electride, count as an atom's unless the density has a maximum there."], "values": {"mean_charges_e": {"Sr": 1.38, "Zn": -0.36, "In": -0.55, "Al": 0.54}, "charges_of_unlike_sites_e": {"Zn1": -0.21, "Zn2": -0.43, "In1": -0.23, "In2": -0.23, "In3": -0.87}, "mean_basin_volumes_Å3": {"Sr": 20.6, "Zn": 21.5, "In": 29.0, "Al": 18.5}}, "structure": {"cell": {"a": 4.507, "c": 11.812}, "sites": [["Sr", "2g", 0, 0.5, 0.2498], ["Zn", "1a", 0, 0, 0], ["Zn", "2g", 0, 0.5, 0.6395], ["In", "1c", 0.5, 0.5, 0.5], ["In", "1d", 0, 0, 0.5], ["In", "2g", 0, 0.5, 0.8636], ["Al", "1b", 0.5, 0.5, 0]], "relaxed_in": "r²SCAN", "starting_structure": "a calculated one from the Alexandria database"}, "ground_state": {"method": "r²SCAN", "program": "our DFT code", "energy_above_hull_meV_per_atom": 35, "magnetic_order": "none"}, "run_times": {"this_property": ["Our DFT code, r²SCAN single point with Bader charges (10 atoms, 384 k-points): 36 s on 4 vCPUs (AMD EPYC)."]}}